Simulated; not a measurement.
{"title": "Next cycle's ligand exchange, on α-cristobalite SiO₂(101) with 4.9 single silanols per nm²: first LaCp₃ binds at O–H and loses Cp as CpH; then H₂O replaces the grafted group's Cp with OH, releasing CpH (twice); and in this step Sn(NMe₂)₄ binds at the grafted group's O–H and loses NMe₂ as HNMe₂", "sort": "next cycle's ligand exchange", "process": "Steps of this sort occur in a precursor's half-cycle of atomic layer deposition. These molecules and this surface are one of many combinations that were calculated for comparison, and need not be a working process.", "equation": "La–O–H* + Sn(NMe₂)₄ → La–O–Sn(NMe₂)₃* + HNMe₂", "notation": "A star marks what is bound to the surface. The atoms before a grafted atom count the surface's hydrogens that its ligands have taken, and it may be bonded to more. Cp is cyclopentadienyl and NMe₂ is dimethylamido.", "surface": "α-cristobalite SiO₂(101) with 4.9 single silanols per nm², carrying the product of O–H* + LaCp₃ → O–La(C₅H₅)₂* + CpH, and then of O–La(C₅H₅)₂* + H₂O → O–La(C₅H₅)(OH)* + CpH, and then of O–La(C₅H₅)(OH)* + H₂O → O–La(OH)₂* + CpH. As first prepared, its La atom was bonded to two O and two OH of the face's own", "molecules": ["LaCp₃, tris(cyclopentadienyl)lanthanum", "H₂O, water", "Sn(NMe₂)₄, tetrakis(dimethylamido)tin (TDMASn)", "HNMe₂, dimethylamine"], "series": [{"series": "on α-cristobalite SiO₂(101) with 4.9 single silanols per nm²: first LaCp₃ binds at O–H and loses Cp as CpH; then H₂O replaces the grafted group's Cp with OH, releasing CpH (twice); and in this step M(NMe₂)₄ binds at the grafted group's O–H and loses NMe₂ as HNMe₂", "what_changes": "the central atom M", "here": "Sn"}, {"series": "on α-cristobalite SiO₂(101) with 4.9 single silanols per nm², at a grafted M–OH: Sn(NMe₂)₄ binds at O–H and loses NMe₂ as HNMe₂", "what_changes": "the hydroxide or amide that is grafted beneath", "here": "La(OH)₂"}], "method": {"slab": "The slab was cut from the bulk crystal, with two sheets of tetrahedra. Its lowest layers are held at the bulk's places, and their cut bonds are capped with H. Its top was annealed with the learned potential PET-MAD-S 1.6, and r²SCAN+rVV10 then chose among several forms. The cell has r²SCAN+rVV10's own lattice constants. For this record DFT relaxed all but the 40 held atoms of the slab's 116 (LaSi₃₂H₁₇O₆₆), in a periodic cell of 12.86 by 12.86 Å at 99° (1.63 nm²) that is 27.5 Å high. Any DFT that went into making the slab beforehand, as for its lattice constants, was done in our DFT code, another plane-wave PAW code.", "dft": "Plane-wave PAW DFT in VASP 6.6.1, with a cutoff of 500 eV, the Γ point alone, Gaussian smearing of 0.01 eV and a dipole correction. Each gas is one molecule in a box, at the same cutoff. The PAW datasets are VASP's C_GW_new, H_GW, La_GW, N_GW_new, O_GW_new, Si and Sn_d, whose projectors are applied in real space on slabs. Structures were converged on r²SCAN+rVV10's own forces, to 0.03 eV/Å unless a doubt says otherwise, by our optimiser, in which a learned potential only chooses the next point. Each energy is then a single point from a fresh start, with its total moment held at a whole number. Where a closed shell on a slab had orbitals that polarise easily, or a narrow gap, a start with opposed moments was tried too, and a triplet if that won, if the gap was narrow or, in r²SCAN+rVV10, if one atom had filled and empty levels close together. A molecule with a small gap was tried at other total moments. Other methods began from r²SCAN+rVV10's moments, and on a slab kept an open shell's total. The lowest state is given, and that search can miss a lower one. The values in HSE06-D3(BJ), rev-vdW-DF2 and RPBE are such single points on r²SCAN+rVV10's structures, and not those methods' own minima or saddles. RPBE has no dispersion term, so can put a state that dispersion binds, as it does a large adsorbed molecule, far too high. Short launches in RPBE start each run, seed its spins, and print the charges of r²SCAN+rVV10's orbitals, which they then hold still. Their energies and forces, of which VASP can warn, aren't used.", "search": "Paths were searched with the potential PET-MAD (PET-MAD-S 1.6, learned from r²SCAN without spin), with D3(BJ) added. From 4 choices of reacting atoms it relaxed 224 poses with the bonds half made, tried to climb from 32 of them to saddles, and drove the bonds from 20 other starts, and found 27 paths, repeats included. A second learned potential made 189 further searches for saddles and relaxed 200 poses of the adsorbed gas. 5 of the lowest paths were then tried in DFT. The record gives one that runs downhill from the gas if there is one, and otherwise the lowest, preferring those without side reactions. Each saddle has a negative curvature in DFT, and was followed down on both sides. A lower path, or another reaction altogether, may exist. Any barrier between the gas and the path's start wasn't searched for in DFT.", "zero_point_terms": "They are harmonic, from the vibrations of 18 atoms at and around the reacting bonds, with all the others held. Each is for r²SCAN+rVV10's own states, and needn't suit a method whose value is between others. None is given for a value whose free molecule isn't wholly among those atoms. DFT's are from central differences of 0.03 Å, which soften the turning of an X–H, so that a free H₂'s or HF's reads up to about 200i cm⁻¹. "}, "known_errors": ["This sort of step missed our check against measurements. Against 4 measured apparent activation energies, of silanes with silica's OH and of water with Al–CH₃, with zero-point terms added, r²SCAN+rVV10 was off by 0.27 eV on average (31% of their mean size), and too low in 2. On the same structures the error was 0.26 eV (30%) in HSE06-D3(BJ), 0.28 eV (33%) in rev-vdW-DF2, 0.48 eV (56%) in RPBE. Of 5 differences over 0.3 eV between those cases, r²SCAN+rVV10 had the right sign in 3, and was off by 0.45 eV (55%) on average. One reference was measured in supercritical CO₂, and one is our slope through two measured rates. No barrier of a metal precursor, or on a nitride, was checked. As a rough test of energies, one molecule's ligand exchanges in r²SCAN+rVV10 released this share of a whole cycle's measured heat, which includes the film's condensation: 72% for Al₂O₃. These checks, and any counts of repeated searches, are from calculations in our DFT code, another code. On our DFT code's structures for 81 cases, VASP's barriers and energies differed from that code's by a mean 0.016 eV in r²SCAN+rVV10 (1.4% of their mean size), by 0.009 eV or less in HSE06-D3(BJ) and RPBE (under 1%), and by 0.031 eV in rev-vdW-DF2 (3%). In the 38 quickest of 64 cases that were repeated whole, r²SCAN+rVV10's values differed by a median 0.013 eV (1%). But three of those searches ended with another path or site, and had values up to fourfold, or 1.5 eV, apart.", "In 97 random steps of this kind, searched with one potential, a second search with twice the tries found a path more than 0.1 eV lower, or one with no barrier, in 16, where barriers averaged 0.9 eV. Three slower ones hadn't ended, and neither search can find a mechanism that wasn't among its routes.", "In our DFT code, a finer k-mesh moved barriers and reaction energies by under 0.01 eV on average (under 1%), and by 0.17 eV at most.", "Energies are electronic ones, extrapolated to no smearing, with no zero-point, thermal or entropy terms and no spin–orbit coupling. They hold for this slab and coverage, and the slab's size wasn't varied for this case."], "doubts": ["Some of these results are doubtful; see the notes after them."], "reacting_bonds": {"site_and_mechanism": "at an OH bonded to one La, with that group's own hydrogen", "bonds_to_form": ["H114–N119", "Sn117–O113"], "bonds_to_break": ["O113–H114"], "bonds_free_to_break_or_stay": ["Sn117–N119"]}, "outcome": "One saddle was found on the path. The path's largest rise is from the path's end to the products apart.", "values": [{"quantity": "barrier", "definition": "The energy of the saddle less that of the adsorbed complex. The path itself starts 0.25 eV above the latter, and no barrier between those two was calculated. In RPBE, another of the path's saddles or minima gives a larger value, which is the one given.", "eV": {"r²SCAN+rVV10": 0.28, "HSE06-D3(BJ)": 0.12, "rev-vdW-DF2": 0.13, "RPBE": 0.07}, "agreement": "The slab's 3 methods with dispersion span 0.16 eV, or 57% of r²SCAN+rVV10's value.", "zero_point_term_to_add_eV": {"r²SCAN+rVV10": -0.08}}, {"quantity": "saddle's energy from the gas"}, {"quantity": "reverse barrier", "definition": "The energy of the saddle less that of the path's end.", "eV": {"r²SCAN+rVV10": 0.52, "HSE06-D3(BJ)": 0.39, "rev-vdW-DF2": 0.38, "RPBE": 0.2}, "agreement": "The slab's 3 methods with dispersion span 0.14 eV, or 27% of r²SCAN+rVV10's value.", "zero_point_term_to_add_eV": {"r²SCAN+rVV10": -0.15}}, {"quantity": "largest rise", "definition": "Each method's own largest rise from one state to a later one, between the reactants and the products, among the states that it calculated. In r²SCAN+rVV10 it's from the path's end to the products apart.", "eV": {"r²SCAN+rVV10": 0.93, "HSE06-D3(BJ)": 0.78, "rev-vdW-DF2": 0.78, "RPBE": 0.19}, "agreement": "The slab's 3 methods with dispersion span 0.15 eV, or 16% of r²SCAN+rVV10's value.", "zero_point_term_to_add_eV": {"r²SCAN+rVV10": -0.1}}, {"quantity": "adsorption energy"}, {"quantity": "reaction energy"}, {"quantity": "reaction energy to the lowest product found"}, {"quantity": "reaction energy before anything leaves"}, {"quantity": "desorption energy of what leaves", "definition": "The energy of the products apart less that of the path's end. It includes the surface's relaxation afterwards, and no barrier to it was searched for.", "eV": {"r²SCAN+rVV10": 0.93, "HSE06-D3(BJ)": 0.78, "rev-vdW-DF2": 0.78, "RPBE": -0.28}, "agreement": "The slab's 3 methods with dispersion agree on the sign, and span 0.15 eV, or 16% of r²SCAN+rVV10's value. RPBE, without dispersion, has the opposite sign to r²SCAN+rVV10.", "zero_point_term_to_add_eV": {"r²SCAN+rVV10": -0.1}}], "rate_constants": {"about": "log₁₀ of rates in s⁻¹ over one saddle at one site, by harmonic transition-state theory. Each takes its method's energies, and r²SCAN+rVV10's quantum vibrations of the atoms that the zero-point terms cover, with those under 50 cm⁻¹ raised to that. The spread is that of the methods with dispersion. It isn't the whole error, since tunnelling, other paths, anharmonic motion and the other atoms' entropy are left out. None is given where a barrier is too low for the theory, or from a molecule that the method binds by under 3kT. They haven't been checked against measurements, and aren't rates of growth or etching.", "tables": [{"of": "From the adsorbed complex over the saddle. The molecule can desorb instead, so this doesn't rank gases by how readily they react. In RPBE another saddle or minimum gives a larger rise, so there the step is probably slower. The products lie above this saddle, so the whole step can be far slower.", "rates": [{"celsius": 100, "log10_per_second": {"r²SCAN+rVV10": 9.4, "HSE06-D3(BJ)": 11.5, "rev-vdW-DF2": 11.4, "RPBE": null}, "spread_in_decades": 2.1}, {"celsius": 200, "log10_per_second": {"r²SCAN+rVV10": 9.9, "HSE06-D3(BJ)": 11.6, "rev-vdW-DF2": 11.4, "RPBE": null}, "spread_in_decades": 1.7}, {"celsius": 300, "log10_per_second": {"r²SCAN+rVV10": 10.2, "HSE06-D3(BJ)": 11.6, "rev-vdW-DF2": 11.5, "RPBE": null}, "spread_in_decades": 1.4}, {"celsius": 400, "log10_per_second": {"r²SCAN+rVV10": 10.4, "HSE06-D3(BJ)": 11.6, "rev-vdW-DF2": 11.5, "RPBE": null}, "spread_in_decades": 1.2}]}, {"of": "Backwards from the path's end over the saddle. The molecule can desorb instead, so this doesn't rank gases by how readily they react.", "rates": [{"celsius": 100, "log10_per_second": {"r²SCAN+rVV10": 7.5, "HSE06-D3(BJ)": 9.2, "rev-vdW-DF2": 9.4, "RPBE": null}, "spread_in_decades": 1.9}, {"celsius": 200, "log10_per_second": {"r²SCAN+rVV10": 8.6, "HSE06-D3(BJ)": 9.9, "rev-vdW-DF2": 10.1, "RPBE": null}, "spread_in_decades": 1.5}, {"celsius": 300, "log10_per_second": {"r²SCAN+rVV10": 9.3, "HSE06-D3(BJ)": 10.4, "rev-vdW-DF2": 10.5, "RPBE": null}, "spread_in_decades": 1.2}, {"celsius": 400, "log10_per_second": {"r²SCAN+rVV10": 9.8, "HSE06-D3(BJ)": 10.8, "rev-vdW-DF2": 10.9, "RPBE": null}, "spread_in_decades": 1.1}]}]}, "notes": ["Where two minima follow each other on the path, the saddle between them wasn't located. They can differ in conformation or in bonding.", "In the search for the lowest product the protons around the graft could move. So its bridging O usually keeps an H, with a neighbouring group having lost one instead, and the graft can gain a further bond to the surface. The equation shows neither.", "HSE06-D3(BJ)'s exact exchange is on VASP's coarser grid (PRECFOCK = Fast). "], "states": {"about": "All of these are r²SCAN+rVV10's, unless a key names another method. An atom's number is its place in the cell, and a bonded neighbour is any atom within about 1.3 times the sum of the covalent radii, which at a saddle can be a mere contact. Energies count from the surface before the step, with any arriving gas far away. An imaginary wavenumber is from DFT's curvature along a direction that the optimiser's model gave, so its size is roughly a lower limit. Stiff vibrations are the harmonic ones above 1300 cm⁻¹, of the atoms around the reacting bonds alone. A slab's gap and edges are those of the whole thin slab at its k-points, surface states and underside included, so they aren't the material's own. Where a molecule has no bound empty level, its LUMO is a state of its box. The dipole is the whole cell's, and is positive where its positive end is on top. Bader's charges are from VASP's smooth valence density, in basins that critic2 found, and in tests lay up to 0.23 e from those of our DFT code (about 6% of Si's, and 10% of H's). ", "in_order": [{"state": "the surface before the step", "is": "a minimum", "lengths_Å": {"O113–H114": 0.97}, "stiff_vibrations_per_cm": [1620, 3603, 3639, 3730], "bonded_neighbours_Å": {"O113": "H114 0.97, H102 0.97, La112 2.74", "H114": "O113 0.97"}, "bader_charges_e": {"O113": -1.31, "H114": 0.67}, "gap_eV": {"r²SCAN+rVV10": 5.66, "HSE06-D3(BJ)": 6.6}, "band_edges_from_the_vacuum_eV": {"r²SCAN+rVV10": {"highest_filled": -6.93, "lowest_empty": -1.27}, "HSE06-D3(BJ)": {"highest_filled": -7.79, "lowest_empty": -1.19}}, "dipole_e_Å": 0.37}, {"state": "the arriving gas", "is": "a molecule of SnC₈H₂₄N₄", "lengths_Å": {"Sn117–N119": 2.04}, "bonded_neighbours_Å": {"Sn117": "N119 2.04, N146 2.04, N128 2.04, N137 2.04", "N119": "C120 1.45, C118 1.45, Sn117 2.04"}, "bader_charges_e": {"Sn117": 2.08, "N119": -1.27}, "homo_lumo_gap_eV": {"r²SCAN+rVV10": 3.87, "HSE06-D3(BJ)": 4.81}}, {"state": "the adsorbed complex", "is": "a minimum off the path, the lowest that was found with the gas whole, which may lie at another site", "energy_eV": -1.99, "lengths_Å": {"Sn117–N119": 2.11, "Sn117–O115": 2.15, "Sn117–La112": 3.44}, "bonded_neighbours_Å": {"La112": "O106 2.28, O115 2.39, O98 2.41, O113 2.62, O105 2.74, O78 2.79, H102 2.66, N137 2.78, N119 2.90", "O115": "H116 0.96, Sn117 2.15, La112 2.39", "Sn117": "N128 2.08, N119 2.11, N137 2.12, N146 2.15, O115 2.15", "N119": "C120 1.46, C118 1.47, Sn117 2.11, La112 2.90"}, "bader_charges_e": {"La112": 2.23, "O115": -1.3, "Sn117": 2.15, "N119": -1.25, "sum over the atoms from the gas": 0.07}, "gap_eV": {"r²SCAN+rVV10": 3.34, "HSE06-D3(BJ)": 4.25}, "dipole_e_Å": 0.72, "other_bonds_since_the_reactants": "La112–N119, La112–N137 and O115–Sn117 formed"}, {"state": "the path's start", "is": "a minimum", "energy_eV": -1.75, "lengths_Å": {"H114–N119": 1.57, "Sn117–O113": 3.55, "O113–H114": 1.05, "Sn117–N119": 2.08}, "bonded_neighbours_Å": {"O113": "H102 0.96, H114 1.05, La112 2.55", "H114": "O113 1.05", "Sn117": "N128 2.02, N137 2.02, N119 2.08, N146 2.11", "N119": "C118 1.47, C120 1.47, Sn117 2.08"}, "bader_charges_e": {"O113": -1.34, "H114": 0.65, "Sn117": 2.06, "N119": -1.26, "sum over the atoms from the gas": 0.17}, "gap_eV": {"r²SCAN+rVV10": 3.62, "HSE06-D3(BJ)": 4.7}, "dipole_e_Å": 0.85, "other_bonds_since_the_reactants": "La112–N146 formed"}, {"state": "the saddle", "is": "a saddle", "energy_eV": -1.72, "lengths_Å": {"H114–N119": 1.29, "Sn117–O113": 3.4, "O113–H114": 1.21, "Sn117–N119": 2.12}, "angles_deg": {"O113–H114–N119": 170, "Sn117–N119–H114": 98, "H114–O113–Sn117": 42, "N119–Sn117–O113": 47}, "imaginary_wavenumber_per_cm": 355, "bonded_neighbours_Å": {"O113": "H102 0.96, H114 1.21, La112 2.47", "H114": "O113 1.21, N119 1.29", "Sn117": "N128 2.02, N137 2.02, N146 2.10, N119 2.12", "N119": "H114 1.29, C118 1.47, C120 1.48, Sn117 2.12"}, "bader_charges_e": {"O113": -1.32, "H114": 0.59, "Sn117": 2.05, "N119": -1.26}, "gap_eV": {"r²SCAN+rVV10": 3.52, "HSE06-D3(BJ)": 4.6}, "dipole_e_Å": 0.96, "other_bonds_since_the_reactants": "La112–N146 formed"}, {"state": "intermediate 1", "is": "a minimum", "energy_eV": -1.75, "lengths_Å": {"H114–N119": 1.09, "Sn117–O113": 3.28, "O113–H114": 1.51, "Sn117–N119": 2.17}, "other_bonds_since_the_reactants": "La112–N146 formed"}, {"state": "the path's end", "is": "a minimum", "energy_eV": -2.24, "lengths_Å": {"H114–N119": 1.02, "Sn117–O113": 2.09, "O113–H114": 2.7, "Sn117–N119": 2.37}, "bonded_neighbours_Å": {"O113": "H102 0.96, Sn117 2.09, La112 2.51", "H114": "N119 1.02", "Sn117": "N128 2.04, N137 2.04, N146 2.13, N119 2.37, O113 2.09", "N119": "H114 1.02, C120 1.48, C118 1.48, Sn117 2.37"}, "bader_charges_e": {"O113": -1.29, "H114": 0.43, "Sn117": 2.18, "N119": -1.18}, "gap_eV": {"r²SCAN+rVV10": 3.19, "HSE06-D3(BJ)": 4.14}, "dipole_e_Å": 0.84, "other_bonds_since_the_reactants": "La112–N146 formed"}, {"state": "the surface after the step", "is": "a minimum", "lengths_Å": {"Sn117–O113": 2.02}, "stiff_vibrations_per_cm": [2535, 3815], "bonded_neighbours_Å": {"O113": "H102 0.96, Sn117 2.02, La112 2.56", "Sn117": "N137 2.01, N128 2.01, N146 2.08, O113 2.02"}, "bader_charges_e": {"O113": -1.31, "Sn117": 2.11}, "gap_eV": {"r²SCAN+rVV10": 3.39, "HSE06-D3(BJ)": 4.4}, "band_edges_from_the_vacuum_eV": {"r²SCAN+rVV10": {"highest_filled": -5.06, "lowest_empty": -1.67}, "HSE06-D3(BJ)": {"highest_filled": -5.72, "lowest_empty": -1.32}}, "dipole_e_Å": 0.94, "other_bonds_since_the_reactants": "La112–N146 formed"}, {"state": "the leaving gas", "is": "a molecule of C₂H₇N", "lengths_Å": {"H114–N119": 1.01}, "bonded_neighbours_Å": {"H114": "N119 1.01", "N119": "H114 1.01, C120 1.45, C118 1.45"}, "bader_charges_e": {"H114": 0.39, "N119": -1.14}, "homo_lumo_gap_eV": {"r²SCAN+rVV10": 5.13, "HSE06-D3(BJ)": 5.61}}]}, "structures": {"about": "Positions in Å of the reacting groups and the atoms that hold them, with the vacuum along +z. The slab is periodic in its plane, so two bonded atoms may be printed a cell apart. The minima and saddles are r²SCAN+rVV10's.", "the path's start": "H102 2.22 1.59 16.64; La112 4.34 0.17 15.12; O113 2.64 0.77 16.92; H114 1.89 0.05 17.01; Sn117 2.28 -2.73 17.38; C118 -0.21 -1.10 17.86; N119 0.94 -1.20 16.95; C120 0.49 -1.11 15.55; H121 -0.97 -1.86 17.65; H122 -0.69 -0.12 17.73; H123 0.11 -1.20 18.89; H124 1.33 -1.26 14.86; H125 0.07 -0.12 15.36; H126 -0.29 -1.85 15.31; C127 2.75 -5.58 16.54; N128 1.74 -4.54 16.68; C129 0.72 -4.61 15.64; H130 3.49 -5.51 17.35; H131 3.28 -5.56 15.58; H132 2.26 -6.56 16.62; H133 0.31 -5.62 15.62; H134 -0.10 -3.92 15.86; H135 1.10 -4.39 14.63; C136 2.48 -1.71 20.24; N137 2.19 -2.84 19.39; C138 2.27 -4.11 20.08; H139 3.49 -1.74 20.68; H140 2.39 -0.76 19.69; H141 1.76 -1.66 21.08; H142 3.27 -4.32 20.48; H143 2.00 -4.92 19.40; H144 1.57 -4.14 20.92; C145 4.89 -3.02 16.02; N146 4.16 -1.99 16.78; C147 4.96 -1.55 17.93; H148 4.28 -3.40 15.20; H149 5.20 -3.87 16.65; H150 5.80 -2.60 15.58; H151 4.47 -0.72 18.45; H152 5.94 -1.20 17.58; H153 5.14 -2.36 18.66", "the saddle": "H102 2.31 1.46 16.96; La112 4.30 0.20 15.14; O113 2.69 0.58 16.97; H114 1.81 -0.24 16.98; Sn117 2.39 -2.79 17.33; C118 -0.10 -1.13 17.84; N119 1.01 -1.25 16.89; C120 0.51 -1.20 15.50; H121 -0.83 -1.94 17.71; H122 -0.62 -0.18 17.67; H123 0.27 -1.16 18.87; H124 1.33 -1.34 14.80; H125 0.07 -0.21 15.32; H126 -0.26 -1.95 15.31; C127 2.79 -5.64 16.51; N128 1.79 -4.59 16.68; C129 0.74 -4.66 15.67; H130 3.55 -5.57 17.29; H131 3.29 -5.62 15.53; H132 2.30 -6.62 16.60; H133 0.33 -5.68 15.66; H134 -0.08 -3.98 15.92; H135 1.07 -4.43 14.65; C136 2.64 -1.71 20.17; N137 2.28 -2.84 19.34; C138 2.30 -4.10 20.06; H139 3.65 -1.79 20.60; H140 2.60 -0.77 19.59; H141 1.93 -1.61 21.01; H142 3.30 -4.34 20.46; H143 1.99 -4.92 19.39; H144 1.61 -4.08 20.90; C145 4.97 -3.10 15.92; N146 4.26 -2.07 16.71; C147 5.10 -1.65 17.85; H148 4.34 -3.45 15.10; H149 5.28 -3.96 16.53; H150 5.87 -2.67 15.47; H151 4.64 -0.81 18.37; H152 6.07 -1.32 17.47; H153 5.28 -2.46 18.57", "the path's end": "H102 1.82 0.52 16.81; La112 4.39 0.17 15.08; O113 2.59 -0.06 16.81; H114 0.15 -0.85 17.66; Sn117 2.39 -2.12 17.13; C118 -0.88 -2.52 17.23; N119 0.11 -1.49 16.87; C120 -0.32 -0.73 15.67; H121 -0.93 -3.26 16.44; H122 -1.87 -2.07 17.37; H123 -0.56 -3.00 18.16; H124 0.48 -0.10 15.30; H125 -1.20 -0.11 15.89; H126 -0.59 -1.44 14.88; C127 2.59 -5.11 16.77; N128 1.78 -3.94 16.45; C129 1.22 -4.05 15.11; H130 3.12 -4.97 17.72; H131 3.34 -5.35 16.00; H132 1.93 -5.98 16.87; H133 0.53 -4.91 15.07; H134 0.66 -3.16 14.84; H135 1.98 -4.20 14.34; C136 2.58 -1.11 20.01; N137 2.00 -2.11 19.13; C138 1.76 -3.36 19.81; H139 3.54 -1.44 20.46; H140 2.77 -0.18 19.47; H141 1.89 -0.89 20.84; H142 2.67 -3.81 20.24; H143 1.32 -4.09 19.13; H144 1.05 -3.21 20.65; C145 5.07 -3.11 16.03; N146 4.47 -1.96 16.71; C147 5.26 -1.61 17.90; H148 4.45 -3.42 15.19; H149 5.21 -3.97 16.70; H150 6.05 -2.84 15.63; H151 4.87 -0.70 18.36; H152 6.30 -1.40 17.60; H153 5.27 -2.41 18.66"}, "notes_on_the_results": {"doubts": ["The search met a form of the surface 0.36 eV below the one that it began from, and energies count from the lower. A state that doesn't share that form may be too high by about as much.", "This path's product lies 0.6 eV above the lowest that was found in r²SCAN+rVV10, so the rise to it is this path's alone, and the step's may be far lower.", "The surface from which the energies count is still metastable. "]}, "run_times": ["search for the lowest product with the learned potential PET-MAD and D3(BJ), 4 runs (127 to 153 atoms): 445 to 816 s each on 16 vCPUs (AMD EPYC).", "first guesses at the step's saddles with the learned potential PET-MAD and D3(BJ), 4 runs (127 to 153 atoms): 548 to 854 s each on 16 vCPUs (AMD EPYC, Intel Xeon).", "relaxations with a learned potential, and not DFT, 5 runs (116 to 153 atoms): 30 to 58 s each on one shared H100.", "checks of the proposed structures with the learned potential PET-MAD and D3(BJ), 5 runs (127 to 153 atoms): 70 to 453 s each on 8 vCPUs (AMD EPYC, Intel Xeon).", "r²SCAN+rVV10 relaxation in VASP, with the learned potential PET-MAD choosing the steps (112 atoms): 765 s on 16 vCPUs (AMD EPYC).", "r²SCAN+rVV10 single point in VASP, after a rough start in RPBE, 31 runs (112 to 153 atoms): 249 to 861 s each on 32 vCPUs (AMD EPYC, Intel Xeon).", "r²SCAN+rVV10 relaxation of a molecule in VASP, with the learned potential PET-MAD choosing the steps, 7 runs (3 to 37 atoms): 92 to 3,383 s each on 8 vCPUs (AMD EPYC, Intel Xeon).", "r²SCAN+rVV10 single point of a molecule in VASP, after a rough start in RPBE, 5 runs (3 to 37 atoms): 86 to 3,541 s each on 8 vCPUs (AMD EPYC, Intel Xeon).", "r²SCAN+rVV10 relaxation in VASP, with the learned potential PET-MAD choosing the steps, 26 runs (116 to 153 atoms): 387 to 2,755 s each on 32 vCPUs (AMD EPYC, Intel Xeon).", "search for the step's paths with the learned potential PET-MAD and D3(BJ) (153 atoms): 5,306 s on 16 vCPUs (Intel Xeon).", "searches for saddles and their ends with a learned potential, and not DFT, 3 runs (153 atoms): 22 to 299 s each on one shared H100.", "turning groups about their bonds, with no energies: 3 s on 4 vCPUs (AMD EPYC).", "r²SCAN+rVV10 search for saddles and their ends in VASP, with the learned potential PET-MAD choosing the steps (153 atoms): 10,526 s on 32 vCPUs (AMD EPYC).", "relaxations with the learned potential PET-MAD and D3(BJ) (143 atoms): 318 s on 16 vCPUs (AMD EPYC).", "rev-vdW-DF2 single point in VASP, after a rough start in RPBE, 7 runs (116 to 153 atoms): 386 to 917 s each on 16 vCPUs (AMD EPYC).", "RPBE single point in VASP, after a rough start in RPBE, 7 runs (116 to 153 atoms): 272 to 705 s each on 16 vCPUs (AMD EPYC).", "HSE06-D3(BJ) single point in VASP, after a rough start in RPBE, 7 runs (116 to 153 atoms): 515 to 1,144 s each on 32 vCPUs (AMD EPYC).", "rev-vdW-DF2 single point of a molecule in VASP, after a rough start in RPBE, 2 runs (10 to 37 atoms): 66 to 3,101 s each on 8 vCPUs (AMD EPYC).", "RPBE single point of a molecule in VASP, after a rough start in RPBE, 2 runs (10 to 37 atoms): 33 to 1,656 s each on 8 vCPUs (AMD EPYC).", "HSE06-D3(BJ) single point of a molecule in VASP, after a rough start in RPBE, 2 runs (10 to 37 atoms): 47 to 210 s each on 8 vCPUs (AMD EPYC).", "r²SCAN+rVV10 force constants by finite differences in VASP, 6 runs (116 to 153 atoms): 3,398 to 16,127 s each on 32 vCPUs (AMD EPYC, Intel Xeon).", "r²SCAN+rVV10 force constants by finite differences in VASP, 2 runs (10 to 37 atoms): 1,930 to 6,824 s each on 8 vCPUs (AMD EPYC)."]}